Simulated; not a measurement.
{"series": "The hops that limit the travel of guests between the sites in silicon, at the charge +1", "what_changes": "the guest", "about": "These values are gathered from the members' own records, and the series may have further members that aren't given here. A pair of members is compared in the methods that have both. The methods disagree on it if two put it in opposite orders, each by more than any stated margin, and it's otherwise too close to tell if one is within that margin. Signs are counted likewise. A percentage is null where the mean size is within the margin. Agreement between methods doesn't show that they're right.", "quantities": [{"quantity": "the migration volume, in Å³", "methods_and_checks": ["Plane-wave PAW DFT, from supercells' stresses, with each method on its own lattice. This kind missed its check against measurements. The main methods missed five measured migration volumes, all small, by 93% of their mean size on average. Only one was in a host with a gap, germanium, where r²SCAN has the right sign but over twice the size. No saddle's anisotropy was checked. A migration volume can depend on the supercell's size, mostly in oxides and Ge. In r²SCAN a larger supercell changed 13 of 77 migration volumes by over 10% and 0.5 Å³, with a median of 19% among those. Ten of them were among the 32 in oxides, and two among the five in Ge."], "members": [{"member": "an interstitial Ag", "r²SCAN": 3.7, "HSE06": 3.4, "PBEsol": 3.6}, {"member": "an interstitial Al", "r²SCAN": 1.9, "HSE06": 1.6, "PBEsol": 0.9}, {"member": "an interstitial Au", "r²SCAN": -3.9, "HSE06": -3.5, "PBEsol": -3.5}, {"member": "an interstitial B", "note": "The atom that moves most is Si.", "r²SCAN": 15.8, "HSE06": 15.9, "PBEsol": 19.6}, {"member": "an interstitial Br", "note": "The atom that moves most is Si. By the search, a change of spin on the way could lower the barrier.", "r²SCAN": 3.1, "HSE06": 3.2, "PBEsol": 2.7}, {"member": "an interstitial Cl", "r²SCAN": 2.7, "HSE06": 2.7, "DD-r²SCAN": 2.8}, {"member": "an interstitial Co", "r²SCAN": 4.3, "HSE06": 4.2, "PBEsol": 1.5}, {"member": "an interstitial Cr", "r²SCAN": 6.2, "HSE06": 5.5, "PBEsol": 7.0}, {"member": "an interstitial Cu", "r²SCAN": 3.8, "HSE06": 3.5, "PBEsol": 3.8}, {"member": "an interstitial Ga", "r²SCAN": 2.8, "HSE06": 2.4, "PBEsol": 2.2}, {"member": "an interstitial H", "r²SCAN": -5.2, "HSE06": -5.2, "PBEsol": -5.6}, {"member": "an interstitial Hf", "note": "By the search, a change of spin on the way could lower the barrier.", "r²SCAN": 9.4, "HSE06": 9.5, "PBEsol": 7.9}, {"member": "an interstitial In", "note": "The atom that moves most is Si. In its lowest form the added In has taken a site of Si, and the atom between the sites is the Si that it ousted.", "r²SCAN": 3.2, "HSE06": 1.8, "PBEsol": 2.5}, {"member": "an interstitial K", "r²SCAN": 1.8, "HSE06": 1.8, "PBEsol": 1.4}, {"member": "an interstitial Li", "r²SCAN": 2.7, "HSE06": 2.7, "PBEsol": 2.7}, {"member": "an interstitial Mn", "r²SCAN": 6.7, "HSE06": 5.8, "PBEsol": 7.5}, {"member": "an interstitial Na", "r²SCAN": 3.5, "HSE06": 3.4, "PBEsol": 3.2}, {"member": "an interstitial Ta", "r²SCAN": 13.0, "HSE06": 12.6, "PBEsol": 12.8}, {"member": "an interstitial Ti", "r²SCAN": 8.8, "HSE06": 8.8, "PBEsol": 9.1}, {"member": "an interstitial W", "note": "By the search, a change of spin on the way could lower the barrier.", "r²SCAN": 12.2, "HSE06": 11.5, "PBEsol": 12.3}, {"member": "an interstitial Zr", "note": "By the search, a change of spin on the way could lower the barrier.", "r²SCAN": 7.9, "HSE06": 8.4, "PBEsol": 6.8}], "agreement": {"margin": 0.7, "all methods": {"on_each_member's_sign": {"agree": 21, "disagree": 0}, "on_each_pair's_order": {"agree": 166, "disagree": 5, "too_close_to_tell": 39}}, "HSE06 against r²SCAN": {"on_each_member's_sign": {"agree": 21, "disagree": 0}, "on_each_pair's_order": {"agree": 177, "disagree": 0, "too_close_to_tell": 33}, "mean_difference": -0.21, "mean_absolute_difference_as_percent_of_the_mean_size": 5.5, "mean_absolute_difference_in_changes_between_members_as_percent_of_their_mean_size": 8.6}, "PBEsol against r²SCAN": {"on_each_member's_sign": {"agree": 20, "disagree": 0}, "on_each_pair's_order": {"agree": 157, "disagree": 4, "too_close_to_tell": 29}, "mean_difference": -0.165, "mean_absolute_difference_as_percent_of_the_mean_size": 13.1, "mean_absolute_difference_in_changes_between_members_as_percent_of_their_mean_size": 21.4}}}]}